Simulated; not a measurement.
{"material": "amorphous SiO₂/largely crystalline HfO₂ with an oxide layer of 50% Pm and 50% Zr, at 3.6×10¹⁴ cations/cm²", "family": "thinner and thicker dipole layers between amorphous silica and largely crystalline hafnia", "design": {"dopant": "Pm", "codopant": "Zr", "share": 50, "cations": 4}, "added_cations_1e14_per_cm2": {"Pm": 1.81, "Zr": 1.81}, "method": "Learned potentials made this structure. NEP89 quenched the two films, and PET-MAD relaxed them, and then, with every mass set to 25 u, melted the middle of the stack at 5000 K, held it at 3200 K for 4.5 ps, cooled it to 1400 K in 9 ps and then to 100 K, and relaxed it. r²SCAN in our DFT code at 500 eV (PAW, Γ point, dipole correction) then relaxed it for up to 12 steps, towards 0.12 eV/Å. Atoms tagged 0 stayed where the potentials put them, and those tagged 2 moved as one body. The undoped stacks' and crystalline oxides' values were calculated beforehand in our DFT code, with the same PAW files. A threshold shift is the vacuum step of a blank, which is the same stack with a layer of HfO₂, less this stack's. The learned potential is poor for open 4f shells, so it melted La in place of Pm, and only the DFT relaxation tells the two apart. There Pm is trivalent, with its 4f electrons held in the core, so their levels are left out of the gap. The blank's layer has as many cations as this one. What HSE06 adds to the blank is taken from a blank with eight. No cell was tested for whether bonds still join the silica to the hafnia.", "check_against_measurements": "At this dose the method failed its check. With La, Al and Y, mean shifts from the blank were 0.165 V off, where predicting no shift gives 0.166, though the three came out in the measured order. From the stack with no layer, which wasn't the check's zero, they were 0.05 V off. The measured values were interpolated or scaled from other doses, and the other elements and quantities are unchecked at this one. No measured shift was compared for Pm. No measured shift was compared for Zr.", "limits": "There is no silicon channel, gate metal or fixed charge, and the layer was put at the interface by hand. The potentials have no explicit long-range electrostatics. PET-MAD's energies favour large dipoles more than r²SCAN's do, so it probably exaggerates differences between layers. The slab's free faces can set its gap. The melt's height is fixed by an assumed volume for each oxide, which the added thickness mostly repeats.", "note": "This is one small glass. Its step scatters from glass to glass by 0.6 to 1.2 V, depending on the layer, so only the mean of many is a prediction. A state's shares are as our DFT code divides it among the atoms, and another division would give other shares.", "caution": "Some of these results are doubtful; see the notes after them.", "zero_of_the_shifts": "The blank only adds HfO₂ to HfO₂, which should shift nothing, yet its vacuum step lies 0.21 ± 0.05 V from that of the stack with no layer, for an unknown cause. So the zero of these shifts is unsure by about that much, and those from the blank were mostly more negative than the measured ones.", "threshold_shift_of_all_cells_V": {"mean": -0.258, "standard_error": 0.069, "cells": 127, "mean_from_the_stack_with_no_layer": -0.045}, "r2SCAN": {"vacuum_step_hafnia_less_silica_eV": -0.835, "slab_gap_eV": 4.392, "highest_filled_state_shares": {"O": 0.95, "Si": 0.0, "Hf": 0.05, "Pm": 0.0, "Zr": 0.0}, "lowest_empty_state_shares": {"O": 0.52, "Si": 0.04, "Hf": 0.26, "Pm": 0.02, "Zr": 0.17}, "threshold_shift_V": -1.04, "largest_force_left_eV_per_angstrom": 0.117, "dopants": {"Pm": {"effective_coordination_number": 5.34, "oxygen_bond_angstrom": 2.325, "share_of_its_oxygens_on_Si": 0.45, "share_of_its_oxygens_on_Hf": 0.82}, "Zr": {"effective_coordination_number": 5.01, "oxygen_bond_angstrom": 2.048, "share_of_its_oxygens_on_Si": 0.36, "share_of_its_oxygens_on_Hf": 0.82}}, "Si_O_Si_bridges": 42, "oxygens_on_one_Si": 12, "O_O_bonds": 0}, "structure_from_the_learned_potentials": {"cell_angstrom": [10.5, 10.5, 28.0], "elements": "O Si Si Si O O O Si O O O Si Si O Si O Si Si Si O Si O O Si O O O Si Si O O O O O Si O O Si O O Si O O O O Si O O Si O O O O Si O Si O O O Si Si O O Si O O O O O O O O Hf O O Hf O O O O Hf O O Hf Hf O Hf O O O Hf O Hf O O O O O Hf O Hf O O O Hf O O Hf O O Hf Hf O O Hf O O O O Hf Hf O O O O Hf O Hf O O Hf O O O Hf O O O Hf O Hf O O Hf O O O Pm Zr O O Pm Zr O O", "tags": "11100011111001000110111001011001110001011000001100101011000001110010000121212211121221122211111221212111221211112122221122111122221211222222112111111111111", "positions_angstrom": [[4.608, 5.345, 14.93], [3.364, 3.951, 11.349], [6.35, 7.42, 9.289], [1.159, 3.825, 6.059], [6.919, 7.622, 6.074], [6.469, 1.469, 6.296], [10.359, 4.143, 10.012], [9.268, 3.569, 11.076], [2.186, 6.775, 16.866], [3.818, 0.007, 11.329], [3.023, 7.982, 10.742], [8.874, 3.632, 6.384], [10.361, 4.846, 8.56], [4.379, 3.748, 12.623], [3.841, 4.795, 5.863], [1.033, 4.197, 7.646], [7.846, 0.888, 6.973], [8.046, 1.145, 10.083], [3.956, 9.22, 10.196], [4.77, 3.497, 5.464], [7.453, 5.992, 11.888], [9.641, 0.72, 10.16], [1.462, 0.922, 12.88], [8.081, 8.376, 6.958], [1.217, 0.791, 8.296], [8.587, 4.836, 11.791], [1.856, 8.238, 7.476], [2.37, 0.872, 11.532], [0.379, 0.024, 9.426], [8.982, 2.022, 6.678], [10.392, 9.069, 8.928], [6.352, 5.408, 12.938], [5.434, 8.551, 10.056], [0.914, 7.422, 12.249], [2.26, 1.358, 7.193], [3.602, 4.779, 7.462], [3.718, 9.927, 8.686], [10.37, 1.284, 13.071], [2.317, 4.683, 5.27], [8.129, 2.777, 10.251], [5.342, 4.452, 13.813], [7.567, 8.204, 8.518], [1.594, 2.268, 6.044], [10.159, 4.002, 5.433], [4.715, 6.122, 5.541], [6.066, 3.047, 6.347], [3.32, 7.099, 13.288], [5.944, 3.103, 14.516], [0.318, 7.854, 7.952], [0.245, 6.421, 8.725], [1.489, 10.407, 10.589], [8.157, 9.908, 6.417], [2.115, 8.781, 15.217], [4.162, 3.597, 8.404], [7.041, 0.631, 11.202], [2.448, 6.969, 11.941], [7.372, 3.883, 5.822], [3.384, 2.216, 8.005], [7.768, 0.681, 8.559], [3.17, 9.232, 7.31], [5.41, 7.195, 6.551], [4.168, 4.018, 9.949], [6.816, 6.343, 10.417], [3.299, 9.933, 15.382], [5.585, 6.609, 8.066], [2.811, 0.039, 6.416], [9.987, 3.734, 16.948], [9.612, 7.793, 6.831], [8.996, 4.578, 7.707], [4.389, 8.449, 6.619], [5.712, 3.369, 7.919], [2.648, 2.456, 11.243], [4.398, 10.489, 22.301], [9.708, 5.236, 18.947], [5.87, 10.49, 20.916], [8.659, 0.094, 18.51], [3.105, 8.747, 22.673], [8.39, 6.989, 20.722], [3.796, 0.52, 14.339], [10.118, 6.933, 17.037], [3.636, 10.489, 18.587], [8.394, 3.49, 20.723], [2.696, 0.071, 16.795], [4.398, 3.49, 22.304], [6.982, 5.243, 21.208], [10.268, 10.277, 16.778], [0.63, 5.235, 17.521], [5.865, 6.991, 20.914], [0.299, 1.74, 22.724], [0.298, 8.741, 22.726], [6.36, 1.983, 16.434], [2.019, 8.741, 18.821], [8.636, 3.331, 18.533], [9.938, 1.702, 18.781], [4.577, 8.861, 15.614], [3.145, 10.491, 20.715], [5.546, 8.739, 22.729], [7.218, 8.74, 19.101], [9.65, 3.49, 22.304], [9.51, 8.616, 14.759], [1.732, 5.244, 21.202], [7.304, 1.728, 19.09], [2.538, 1.732, 18.939], [7.21, 6.859, 17.185], [1.735, 1.742, 21.201], [0.614, 6.993, 20.911], [7.304, 3.743, 16.946], [6.985, 1.74, 21.209], [8.285, 1.423, 16.791], [4.894, 3.226, 17.402], [8.736, 10.48, 15.269], [8.652, 7.029, 18.617], [5.87, 3.491, 20.917], [7.197, 5.17, 19.116], [1.734, 8.742, 21.2], [0.619, 10.492, 20.91], [0.296, 5.242, 22.727], [5.543, 5.241, 22.73], [2.533, 5.346, 11.496], [3.324, 3.613, 18.578], [9.648, 6.991, 22.304], [8.396, 10.484, 20.723], [1.968, 5.327, 19.098], [9.969, 2.597, 12.186], [5.313, 0.389, 17.504], [0.735, 8.592, 17.198], [3.143, 3.492, 20.72], [9.653, 10.488, 22.303], [8.356, 5.243, 22.677], [8.359, 1.742, 22.678], [3.542, 7.09, 15.288], [3.103, 5.246, 22.673], [4.55, 8.671, 18.793], [4.743, 6.841, 17.028], [6.983, 8.741, 21.207], [3.138, 7.0, 20.718], [0.617, 3.493, 20.911], [3.106, 1.743, 22.672], [4.395, 6.992, 22.302], [5.546, 1.74, 22.73], [3.385, 6.972, 18.628], [9.477, 10.421, 12.834], [8.356, 8.74, 22.68], [5.991, 5.162, 17.541], [7.759, 9.524, 16.796], [8.187, 7.338, 12.399], [4.502, 5.28, 18.957], [5.61, 1.179, 12.957], [6.067, 8.633, 17.343], [2.119, 3.84, 17.023], [6.88, 0.659, 14.76], [0.8, 1.882, 16.765], [9.778, 8.384, 12.897], [10.099, 1.514, 14.645], [9.796, 8.763, 18.735]]}, "structure_after_r2SCAN": {"cell_angstrom": [10.5, 10.5, 28.0], "elements": "O Si Si Si O O O Si O O O Si Si O Si O Si Si Si O Si O O Si O O O Si Si O O O O O Si O O Si O O Si O O O O Si O O Si O O O O Si O Si O O O Si Si O O Si O O O O O O O O Hf O O Hf O O O O Hf O O Hf Hf O Hf O O O Hf O Hf O O O O O Hf O Hf O O O Hf O O Hf O O Hf Hf O O Hf O O O O Hf Hf O O O O Hf O Hf O O Hf O O O Hf O O O Hf O Hf O O Hf O O O Pm Zr O O Pm Zr O O", "tags": "11100011111001000110111001011001110001011000001100101011000001110010000121212211121221122211111221212111221211112122221122111122221211222222112111111111111", "positions_angstrom": [[4.795, 5.335, 14.837], [3.428, 3.93, 11.314], [6.377, 7.398, 9.276], [1.159, 3.825, 6.059], [6.919, 7.622, 6.074], [6.469, 1.469, 6.296], [10.398, 4.108, 9.973], [9.335, 3.572, 11.068], [2.527, 6.853, 16.598], [3.923, -0.025, 11.262], [3.05, 7.943, 10.606], [8.874, 3.632, 6.384], [10.361, 4.846, 8.56], [4.478, 3.738, 12.554], [3.841, 4.795, 5.863], [1.033, 4.197, 7.646], [7.846, 0.888, 6.973], [8.091, 1.113, 10.084], [4.011, 9.193, 10.158], [4.77, 3.497, 5.464], [7.574, 6.032, 11.83], [9.685, 0.72, 10.146], [1.652, 0.931, 12.836], [8.081, 8.376, 6.958], [1.217, 0.791, 8.296], [8.699, 4.868, 11.765], [1.856, 8.238, 7.476], [2.513, 0.849, 11.472], [0.419, 0.012, 9.433], [8.982, 2.022, 6.678], [10.392, 9.069, 8.928], [6.448, 5.457, 12.839], [5.478, 8.521, 10.046], [1.028, 7.397, 12.177], [2.26, 1.358, 7.193], [3.602, 4.779, 7.462], [3.718, 9.927, 8.686], [10.598, 1.382, 13.011], [2.317, 4.683, 5.27], [8.155, 2.739, 10.341], [5.486, 4.455, 13.692], [7.567, 8.204, 8.518], [1.594, 2.268, 6.044], [10.159, 4.002, 5.433], [4.715, 6.122, 5.541], [6.066, 3.047, 6.347], [3.53, 7.074, 13.085], [6.174, 3.124, 14.322], [0.318, 7.854, 7.952], [0.245, 6.421, 8.725], [1.544, 10.394, 10.584], [8.157, 9.908, 6.417], [2.402, 8.86, 14.96], [4.162, 3.597, 8.404], [7.109, 0.517, 11.17], [2.544, 6.932, 11.828], [7.372, 3.883, 5.822], [3.384, 2.216, 8.005], [7.768, 0.681, 8.559], [3.17, 9.232, 7.31], [5.41, 7.195, 6.551], [4.236, 4.044, 9.927], [6.922, 6.33, 10.361], [3.573, 10.016, 15.104], [5.585, 6.609, 8.066], [2.811, 0.039, 6.416], [10.354, 3.791, 16.675], [9.612, 7.793, 6.831], [8.996, 4.578, 7.707], [4.389, 8.449, 6.619], [5.712, 3.369, 7.919], [2.744, 2.435, 11.151], [4.813, 10.576, 22.0], [10.1, 5.313, 18.663], [6.285, 10.577, 20.615], [9.041, 0.16, 18.244], [3.52, 8.834, 22.372], [8.805, 7.076, 20.42], [4.023, 0.573, 14.013], [10.461, 6.986, 16.739], [3.947, 10.545, 18.296], [8.808, 3.576, 20.422], [3.015, 0.222, 16.488], [4.813, 3.577, 22.002], [7.397, 5.33, 20.906], [10.626, 10.366, 16.529], [0.993, 5.295, 17.229], [6.28, 7.078, 20.612], [0.714, 1.826, 22.423], [0.713, 8.828, 22.425], [6.714, 2.035, 16.261], [2.407, 8.85, 18.494], [9.007, 3.426, 18.229], [10.318, 1.785, 18.519], [4.863, 8.973, 15.339], [3.56, 10.578, 20.414], [5.961, 8.826, 22.428], [7.601, 8.802, 18.811], [10.065, 3.576, 22.003], [9.82, 8.657, 14.587], [2.146, 5.331, 20.901], [7.662, 1.822, 18.78], [2.868, 1.809, 18.651], [7.566, 6.948, 16.873], [2.15, 1.829, 20.899], [1.029, 7.08, 20.61], [7.662, 3.832, 16.659], [7.4, 1.827, 20.908], [8.651, 1.506, 16.564], [5.271, 3.277, 17.167], [9.061, 10.585, 15.056], [9.01, 7.094, 18.306], [6.285, 3.578, 20.616], [7.591, 5.274, 18.802], [2.149, 8.829, 20.898], [1.034, 10.579, 20.609], [0.712, 5.328, 22.425], [5.958, 5.328, 22.428], [2.559, 5.298, 11.447], [3.692, 3.687, 18.281], [10.063, 7.078, 22.002], [8.811, 10.571, 20.422], [2.354, 5.411, 18.796], [10.159, 2.661, 12.127], [5.652, 0.434, 17.246], [1.056, 8.658, 16.904], [3.558, 3.579, 20.418], [10.068, 10.575, 22.002], [8.771, 5.33, 22.376], [8.774, 1.829, 22.377], [3.851, 7.172, 15.06], [3.518, 5.333, 22.372], [4.92, 8.758, 18.537], [5.111, 6.969, 16.745], [7.398, 8.828, 20.906], [3.553, 7.087, 20.416], [1.032, 3.58, 20.61], [3.521, 1.83, 22.371], [4.81, 7.079, 22.001], [5.962, 1.827, 22.428], [3.764, 7.055, 18.343], [9.651, 10.544, 12.816], [8.771, 8.827, 22.378], [6.36, 5.26, 17.239], [8.116, 9.607, 16.555], [8.297, 7.388, 12.33], [4.878, 5.367, 18.637], [5.828, 1.26, 12.88], [6.407, 8.733, 17.081], [2.474, 3.876, 16.742], [7.178, 0.74, 14.571], [1.132, 1.941, 16.628], [9.926, 8.445, 12.731], [10.411, 1.671, 14.571], [10.175, 8.818, 18.451]]}, "notes_on_the_results": {"known_limit": "Where our DFT code holds a lanthanide's 4f shell in the core, it uses pslibrary's PAW files with an added f projector. That projector was set by agreement with VASP, so a repeat in VASP isn't wholly independent. "}, "run_times": ["melt and quench of 2 cells with the learned potential PET-MAD, 64 runs (155 atoms): 2,363 to 4,359 s each on 4 vCPUs (AMD EPYC, Intel Xeon).", "r²SCAN relaxation in our DFT code, 127 runs (155 atoms): 109 to 729 s each on 16 vCPUs (AMD EPYC, Intel Xeon).", "HSE06 single point in our DFT code, 4 runs (155 atoms): 402 to 594 s each on 16 vCPUs (AMD EPYC)."]}